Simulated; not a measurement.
{"formula": "Ni3MoO4(TeO3)2", "space_group": "P2_12_12_1", "property": "magnetic ordering temperature, exchange couplings and magnons", "method": {"name": "r²SCAN+U (U = 2.4 eV on Ni and 2.7 eV on Mo) fit to collinear orders' energies, with a classical Monte Carlo", "program": "The DFT code and UppASD 6.0.2", "known_error": "On oxides and fluorides with a U it was mostly too low, and came within a quarter of the measured ordering temperature for 7 of 9 in our first test but only 1 of 11 in a second, where it gave 0.1 to 2 times the measured one, and it was far too high for a ferromagnetic iodide."}, "notes": ["These values belong to the calculated collinear order, which may well not be the real one, and another order would have others.", "The couplings are from the energies of collinear orders, with the relaxed crystal held. 44 runs were made, in cells of up to 128 atoms. The k-meshes have 8 to 12 points.", "The model leaves out anisotropy, which can hold a collinear order against a small gain.", "The Curie–Weiss temperature is much rougher than an ordering temperature, and can have the wrong sign where couplings compete.", "A coupling's neighbours are the number of such pairs that an atom of its first site has, on average.", "With the same couplings, quantum spins S would have mean-field and Curie–Weiss temperatures (S + 1)/S times as large as these classical ones.", "With a U the couplings and magnons may still be too strong. Classical spins order too low, which can hide that in the temperature.", "An element's sites are numbered as they come in the structure.", "The values leave out spin–orbit coupling.", "The remaining notes are on the crystal's structure and ground state.", "In our tests on oxides of divalent Mn or Ni, the gap in r²SCAN with a U was mostly too narrow, by up to 1.8 eV.", "r²SCAN+U can choose the wrong magnetic order, or give one to a crystal that really has none."], "values": {"neel_temperature_K": null, "mean_field_temperature_K": null, "curie_weiss_temperature_K": -12, "model_keeps_the_order": false, "magnon_bandwidth_meV": null, "mean_spins_with_what_they_induce_μB": {"Ni1": 2.0, "Ni2": 2.0, "Ni3": 2.0}, "chief_couplings": [{"pair": "Ni2–Ni3", "distance_Å": 3.04, "neighbours": 1, "spins": "opposed", "J_meV": 1.28}, {"pair": "Ni2–Ni3", "distance_Å": 3.08, "neighbours": 1, "spins": "opposed", "J_meV": -0.55}, {"pair": "Ni2–Ni3", "distance_Å": 3.6, "neighbours": 1, "spins": "opposed", "J_meV": -0.38}, {"pair": "Ni2–Ni3", "distance_Å": 6.13, "neighbours": 1, "spins": "opposed", "J_meV": -0.31}, {"pair": "Ni2–Ni3", "distance_Å": 6.62, "neighbours": 1, "spins": "opposed", "J_meV": -1.69}, {"pair": "Ni1–Ni3", "distance_Å": 3.17, "neighbours": 1, "spins": "opposed", "J_meV": 0.31}, {"pair": "Ni1–Ni3", "distance_Å": 5.55, "neighbours": 1, "spins": "opposed", "J_meV": -1.07}, {"pair": "Ni1–Ni3", "distance_Å": 5.58, "neighbours": 1, "spins": "parallel", "J_meV": 0.14}, {"pair": "Ni1–Ni3", "distance_Å": 5.68, "neighbours": 1, "spins": "opposed", "J_meV": -0.54}, {"pair": "Ni1–Ni3", "distance_Å": 5.78, "neighbours": 1, "spins": "parallel", "J_meV": 0.21}, {"pair": "Ni1–Ni3", "distance_Å": 5.78, "neighbours": 1, "spins": "opposed", "J_meV": -0.11}, {"pair": "Ni1–Ni3", "distance_Å": 7.37, "neighbours": 1, "spins": "parallel", "J_meV": -0.03}, {"pair": "Ni1–Ni2", "distance_Å": 3.42, "neighbours": 1, "spins": "parallel", "J_meV": 0.52}, {"pair": "Ni1–Ni2", "distance_Å": 5.33, "neighbours": 1, "spins": "parallel", "J_meV": 0.08}, {"pair": "Ni1–Ni2", "distance_Å": 5.57, "neighbours": 1, "spins": "parallel", "J_meV": 0.1}, {"pair": "Ni1–Ni2", "distance_Å": 5.83, "neighbours": 1, "spins": "parallel", "J_meV": -0.56}, {"pair": "Ni1–Ni2", "distance_Å": 6.4, "neighbours": 1, "spins": "opposed", "J_meV": 0.02}, {"pair": "Ni1–Ni2", "distance_Å": 6.5, "neighbours": 1, "spins": "opposed", "J_meV": -1.5}, {"pair": "Ni1–Ni1", "distance_Å": 3.48, "neighbours": 2, "spins": "opposed", "J_meV": -0.62}, {"pair": "Ni1–Ni1", "distance_Å": 4.96, "neighbours": 2, "spins": "parallel", "J_meV": 0.05}, {"pair": "Ni2–Ni2", "distance_Å": 4.96, "neighbours": 2, "spins": "parallel", "J_meV": -0.08}, {"pair": "Ni2–Ni2", "distance_Å": 5.71, "neighbours": 2, "spins": "parallel", "J_meV": 0.14}, {"pair": "Ni2–Ni2", "distance_Å": 5.73, "neighbours": 2, "spins": "parallel", "J_meV": 0.19}, {"pair": "Ni3–Ni3", "distance_Å": 4.96, "neighbours": 2, "spins": "parallel", "J_meV": -0.35}, {"pair": "Ni3–Ni3", "distance_Å": 5.79, "neighbours": 2, "spins": "parallel", "J_meV": 0.13}, {"pair": "Ni3–Ni3", "distance_Å": 5.81, "neighbours": 2, "spins": "parallel", "J_meV": 0.14}]}, "structure": {"cell": {"a": 4.963, "b": 10.204, "c": 17.629}, "sites": [["Ni", "4a", 0.2003, 0.2182, 0.0669], ["Ni", "4a", 0.2475, 0.0382, 0.2299], ["Ni", "4a", 0.2479, 0.3903, 0.2158], ["Mo", "4a", 0.2041, 0.5139, 0.8975], ["Te", "4a", 0.1918, 0.7216, 0.1839], ["Te", "4a", 0.1935, 0.0323, 0.9183], ["O", "4a", 0.0422, 0.2129, 0.2307], ["O", "4a", 0.0682, 0.6503, 0.6175], ["O", "4a", 0.0717, 0.1442, 0.7154], ["O", "4a", 0.0732, 0.5774, 0.4556], ["O", "4a", 0.0789, 0.4203, 0.7079], ["O", "4a", 0.0772, 0.4421, 0.3183], ["O", "4a", 0.0803, 0.9793, 0.3319], ["O", "4a", 0.0841, 0.9154, 0.6279], ["O", "4a", 0.0991, 0.8415, 0.4712], ["O", "4a", 0.1096, 0.6489, 0.9487]], "relaxed_in": "r²SCAN+U (U = 2.4 eV on Ni and 2.7 eV on Mo)", "starting_structure": "a measured one from the Crystallography Open Database"}, "ground_state": {"method": "r²SCAN+U", "program": "dft", "energy_above_hull_meV_per_atom": 0, "magnetic_order": "antiferromagnetic"}, "notes_on_the_results": {"notes": ["They are fitted to E = −Σ J e·e over pairs of unit vectors, so a positive J favours parallel spins. There are 27 couplings, out to 7.4 Å, which take in those of longer bonds. Of the couplings, 1 is too small to tell from none, and taken as none. The fit has no separate term for 3 bonds within that reach, the shortest at 6.08 Å, so their couplings are either missing or taken in by others. The fit misses the energies by 0.01 meV per spin, where those energies span 4.4 meV per spin.", "All of one atom's couplings add up to: Ni1 +4.68, Ni2 +3.77, Ni3 +3.18 meV. In such a sum each counts as positive where it favours this order. In the model, parallel spins lie 3.4 meV per spin above this order, with the structure held.", "Cooled in UppASD, the model ends in a spiral or canted state, 0.16 meV per spin below this order. That gain is 7.6% of the cooled state's energy. In that state the Ni2–Ni3 pairs at 3.04 Å that are opposed in this order have a mean cosine of +0.49, and the Ni3–Ni3 pairs at 4.96 Å that are parallel in this order have a mean cosine of −0.18.", "In a classical Monte Carlo (UppASD) the cooled state orders at 5.2 K, against 17 K in mean field. Since that state isn't the collinear order that was calculated, neither of its temperatures is given as a value."]}, "run_times": {"this_property": ["r²SCAN+U single point, 44 runs (spin-polarised): from 40 s (64 atoms, 12 k-points) to 5.0 min (128 atoms, 12 k-points) on 16 vCPUs (AMD EPYC), summing to 90 min.", "UppASD, classical Heisenberg Monte Carlo temperature scan with the model's ground state (12 spins and 104 couplings per cell, supercells of some thousands of spins): 59 s on 16 vCPUs (AMD EPYC).", "Together these used 24 vCPU-hours."]}}